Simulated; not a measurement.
{"formula": "Sr3Zn2Al4", "space_group": "C2/m", "property": "orbital make-up of the electronic states", "method": {"name": "r²SCAN, with Löwdin's projections of the states", "program": "our DFT code", "known_error": "In our tests on 61 crystals, our DFT code and VASP agreed within 0.05 eV on a centre and 1 point on a share nine times in ten, but another choice of orbitals often changes a share by 10 to 60% of itself, and typically moves a centre by 0.1 eV, or by 0.3 for an early metal's d and 0.7 for a metal's p."}, "notes": ["Our DFT code projects the states on free atoms' orbitals, made orthogonal by Löwdin's method, and our own script averages over energy, so counts and shares are approximate.", "A shell's centre is the mean energy of the middle 80% of its filled states, over all its element's atoms, and its marks are the means around their 10% and 90% points. Its count includes its share of the bonds, so a formally empty shell has one too.", "In our tests against measurement (in arXiv:1505.05245 and arXiv:2007.11150), r²SCAN put the d states of Zn and Cd 1.6 to 3.2 eV too high.", "Energies are from the Fermi level, and states are counted down to −17 eV. A shell may have gaps between its marks, so its centre is a mean and needn't be a level. Weight in a distant band can pull a mark far out, and the centre too.", "Densities of states are of both spins, and are converged to about 5%, except beside narrow peaks and in dips. Those at the Fermi level are averaged over about 0.1 eV, so beside a steep edge they take in its tail.", "The rest of the states lies in shells that aren't named, such as most elements' outer s, or in no orbital, as between the atoms. Most metals' empty p shells aren't projected on, so their neighbours' counts and shares take in part of that weight.", "The empty d shell of Sr is projected on for the shares, and not for the counts.", "The d shell of Sr is wide enough to take in part of the neighbours' states, so its weight at the Fermi level can be too high."], "caution": "The crystal's structure or ground state is in some doubt; see the notes after the results.", "values": {"filled_shells": {"Zn 3d": {"electrons_per_atom": 10.0, "centre_eV": -7.16, "lower_mark_eV": -7.3, "upper_mark_eV": -7.1}, "Al 3p": {"electrons_per_atom": 2.9, "centre_eV": -1.7, "lower_mark_eV": -4.9, "upper_mark_eV": -0.3}}, "states_at_the_fermi_level_per_eV_per_atom": 0.36, "mean_states_per_eV_per_atom_in_ranges_from_the_fermi_level": {"−1.5 to 0 eV": 0.61, "−0.3 to 0 eV": 0.51, "0 to 0.3 eV": 0.37, "0 to 1.5 eV": 0.41}, "shares_at_the_fermi_level_percent": {"Al 3p": 52, "Sr 4d": 36, "Zn 3d": 1, "the rest": 12}, "states_at_the_fermi_level_per_eV_per_atom_of_its_element": {"Sr 4d": 0.38, "Zn 3d": 0.009, "Al 3p": 0.42}}, "structure": {"cell": {"a": 11.455, "b": 4.631, "c": 9.046, "beta": 104.6}, "sites": [["Sr", "2a", 0, 0, 0], ["Sr", "4i", 0.3664, 0, 0.3146], ["Zn", "4i", 0.336, 0, 0.6725], ["Al", "4i", 0.0984, 0, 0.4222], ["Al", "4i", 0.2721, 0, 0.9321]], "relaxed_in": "r²SCAN", "starting_structure": "a calculated one from the Alexandria database"}, "ground_state": {"method": "r²SCAN", "program": "our DFT code", "energy_above_hull_meV_per_atom": 52, "magnetic_order": "none"}, "notes_on_the_results": {"notes": ["Within 1.5 eV of the Fermi level the density of states, per eV and atom and averaged over about 0.1 eV, is highest (0.77) at −0.80 eV. It stays above half of that from −1.78 to −0.03 eV, which reaches beyond those 1.5 eV. Within 1.5 eV of the Fermi level it is lowest (0.34) at +0.10 eV.", "The remaining notes are on the crystal's structure and ground state.", "Started from a learned potential's guess instead, DFT relaxes the crystal into another form, with space group C2/m and 25.16 Å³ per atom, which is 9 meV per atom lower, and which the energy above the hull doesn't count."]}, "run_times": {"this_property": ["Our DFT code, r²SCAN single point with density of states, 2 runs (9 atoms, 256 k-points, 1,800-point k-mesh for the density of states): 30 to 33 s each on 16 vCPUs (AMD EPYC).", "Of these, the runs added for the analysis of the shells (methods run: r²SCAN) used 8.0 vCPU-minutes.", "Of these, the runs added for the analysis of the Fermi level (methods run: r²SCAN) used 8.8 vCPU-minutes.", "A calculation may also rest on runs that weren't added for it."]}}